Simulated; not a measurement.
{"formula": "Ag4TeS4", "space_group": "I4/m", "property": "Bader charges", "method": {"name": "r²SCAN, with Bader's analysis of the density", "program": "our DFT code", "known_error": "In our tests on over 100 crystals, our DFT code's and VASP's mean charges of an element differed by 0.01 e in the median, and by about 0.3 e at most, in perchlorates, where our DFT code's match a calculation with all the electrons."}, "notes": ["A Bader charge is not an oxidation state: in a salt it's usually smaller, and in an alloy it also counts how the atoms share the space.", "Our own script averages the atoms' charges, and gives any maximum of the density on a bond between two like atoms of a non-metal or metalloid to those atoms.", "Electrons between the atoms, as in an electride, count as an atom's unless the density has a maximum there.", "The values leave out spin–orbit coupling."], "structure": {"cell": {"a": 10.472, "c": 3.902}, "sites": [["Ag", "8h", 0.1597, 0.3392, 0], ["Te", "2a", 0, 0, 0], ["S", "8h", 0.0535, 0.7555, 0]], "relaxed_in": "r²SCAN", "starting_structure": "a calculated one from the Alexandria database"}, "values": {"mean_charges_e": {"Ag": 0.45, "Te": 0.88, "S": -0.67}, "mean_basin_volumes_Å3": {"Ag": 22.2, "Te": 28.3, "S": 24.2}}, "ground_state": {"method": "r²SCAN", "program": "our DFT code", "energy_above_hull_meV_per_atom": 91, "magnetic_order": "none"}, "run_times": {"this_property": ["Our DFT code, r²SCAN single point with Bader charges (9 atoms, 648 k-points): 11 s on 16 vCPUs (AMD EPYC)."]}}